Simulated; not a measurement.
{"formula": "Ga2SnI8", "space_group": "C2/m", "property": "orbital make-up of the electronic states", "method": {"name": "r²SCAN+rVV10, with Löwdin's projections of the states", "program": "our DFT code", "known_error": "In our tests on 61 crystals, our DFT code and VASP agreed within 0.05 eV on a centre and 1 point on a share nine times in ten, but another choice of orbitals often changes a share by 10 to 60% of itself, and typically moves a centre by 0.1 eV, or by 0.3 for an early metal's d and 0.7 for a metal's p."}, "notes": ["Our DFT code projects the states on free atoms' orbitals, made orthogonal by Löwdin's method, and our own script averages over energy, so counts and shares are approximate.", "A shell's centre is the mean energy of the middle 80% of its filled states, over all its element's atoms, and its marks are the means around their 10% and 90% points. Its count includes its share of the bonds, so a formally empty shell has one too.", "Energies are from the valence-band top, and states are counted down to −17 eV. A shell may have gaps between its marks, so its centre is a mean and needn't be a level. Weight in a distant band can pull a mark far out, and the centre too.", "The shares of the highest filled and the lowest empty state are means over any states that are degenerate with them. Those within 0.3 eV can differ, since a flatter band nearby can outweigh that state.", "The rest of the states lies in shells that aren't named, such as most elements' outer s, or in no orbital, as between the atoms.", "These states are calculated without spin–orbit coupling, which would split I 5p and Sn 5p.", "The remaining notes are on the crystal's structure and ground state.", "The gap of a halide in r²SCAN+rVV10 is typically 25 to 35% too narrow, by our tests."], "values": {"filled_shells": {"Ga 4s": {"electrons_per_atom": 1.1, "centre_eV": -7.27, "lower_mark_eV": -12.9, "upper_mark_eV": -5.7}, "Ga 4p": {"electrons_per_atom": 1.8, "centre_eV": null, "lower_mark_eV": null, "upper_mark_eV": -2.3}, "Sn 5s": {"electrons_per_atom": 2.0, "centre_eV": -5.27, "lower_mark_eV": -7.5, "upper_mark_eV": -0.1}, "Sn 5p": {"electrons_per_atom": 1.7, "centre_eV": null, "lower_mark_eV": null, "upper_mark_eV": -1.7}, "I 5p": {"electrons_per_atom": 5.2, "centre_eV": -1.86, "lower_mark_eV": -4.0, "upper_mark_eV": -0.7}}, "shares_within_0.3_eV_of_the_valence_band_top_percent": {"I 5p": 77, "Sn 5s": 20, "Ga 4p": 1, "the rest": 1}, "shares_within_0.3_eV_of_the_conduction_band_bottom_percent": {"I 5p": 45, "Ga 4s": 36, "Sn 5p": 9, "Ga 4p": 1, "the rest": 9}, "shares_of_the_highest_filled_state_percent": {"I 5p": 76, "Sn 5s": 21, "Ga 4p": 1, "the rest": 1}, "shares_of_the_lowest_empty_state_percent": {"I 5p": 44, "Ga 4s": 38, "Sn 5p": 8, "Ga 4p": 1, "the rest": 10}}, "structure": {"cell": {"a": 13.691, "b": 10.055, "c": 7.015, "beta": 97.37}, "sites": [["Ga", "4i", 0.2006, 0, 0.6554], ["Sn", "2a", 0, 0, 0], ["I", "4i", 0.198, 0, 0.2869], ["I", "4i", 0.3796, 0, 0.7958], ["I", "8j", 0.1057, 0.2061, 0.7546]], "relaxed_in": "r²SCAN+rVV10", "starting_structure": "a calculated one from the Open Quantum Materials Database"}, "ground_state": {"method": "r²SCAN+rVV10", "program": "our DFT code", "energy_above_hull_meV_per_atom": 17, "magnetic_order": "none"}, "notes_on_the_results": {"notes": ["Part of Ga 4p lies far down, among the s bands, which pull its lower mark down to −12.3 eV, and can pull its centre too, which comes out at −5.53 eV, so neither is given as a value.", "Part of Sn 5p lies far down, among the s bands, which pull its lower mark down to −11.1 eV, and can pull its centre too, which comes out at −3.57 eV, so neither is given as a value.", "The remaining notes are on the crystal's structure and ground state.", "The crystal lies 17 meV per atom above another structure of this formula, one from Alexandria in space group C2/c."]}, "run_times": {"this_property": ["Our DFT code, r²SCAN+rVV10 single point with density of states (11 atoms, 36 k-points, 392-point k-mesh for the density of states): 49 s on 16 vCPUs (Intel Xeon)."]}}